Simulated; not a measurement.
{"formula": "Li2GeO3", "space_group": "Cmc2_1", "property": "point defect", "of": {"defect": "O vacancy", "site": ["O", "8b", 0.1532, 0.1813, 0.3974]}, "method": {"name": "r²SCAN supercell at one k-point, searched from several starting structures in PBEsol, corrected for its size, and set against HSE06's band edges", "program": "VASP 6.6.1, with our DFT code for the band edges and the permittivity, and pydefect 0.10.1 for the correction", "known_error": "Seven anion vacancies' levels were 0.6 eV from measured ones on average; formation energies were 0.5 eV off for Schottky and Frenkel pairs, nearly all in halides, and a like calculation of neutral oxygen vacancies was 0.8 eV off."}, "notes": ["The remaining notes are on the crystal's structure and ground state.", "The gap in r²SCAN is typically 20 to 30% too narrow, by our tests."], "caution": "Some of these results are doubtful; see the notes after them.", "values": {"host_band_gap_eV": 5.67, "stable_charges": [2, 0], "further_charges_may_be_stable": true, "transition_levels": [{"charges": "+2/0", "above_valence_band_eV": 2.1, "below_conduction_band_eV": 3.56}], "formation_energy_with_fermi_level_at_valence_band_top_eV": {"+2": -3.59, "+1": -1.48, "0": 0.62}, "formation_energy_with_fermi_level_in_mid_gap_eV": 0.62, "growth_for_these_energies": {"favours_the_defect": "most", "chemical_potentials_from_elements_at_0_K_eV": {"O": -3.1}, "in_equilibrium_with": ["elemental Ge", "solid Li₄GeO₄ from the Materials Project"]}, "opposite_growth": {"chemical_potentials_from_elements_at_0_K_eV": {"O": -1.1}, "in_equilibrium_with": ["O₂ gas at 1000 K and 1 bar"], "adds_to_formation_energy_eV": 2.0}, "capture_of_a_carrier": {"charge_before": 2, "captures": "electron", "zero_phonon_line_eV": 3.56, "relaxation_energy_eV": 2.7, "mean_phonon_energy_meV": 18, "huang_rhys_factor": 151.2, "classical_barrier_to_nonradiative_capture_eV": 0.07, "emission_peak_if_radiative_eV": null, "emission_width_at_300_K_eV": null}}, "structure": {"cell": {"a": 9.583, "b": 5.449, "c": 4.852}, "sites": [["Li", "8b", 0.1755, 0.158, 0], ["Ge", "4a", 0, 0.3209, 0.4912], ["O", "4a", 0, 0.3655, 0.8621], ["O", "8b", 0.1532, 0.1813, 0.3974]], "relaxed_in": "r²SCAN", "starting_structure": "a measured one from the Crystallography Open Database"}, "ground_state": {"method": "r²SCAN", "program": "our DFT code", "energy_above_hull_meV_per_atom": 5, "magnetic_order": "none"}, "notes_on_the_results": {"notes": ["Charges from +2 to 0 were calculated, in a supercell of 72 atoms whose images lie 9.6 Å apart. There, at one mean-value k-point, away from Γ, VASP relaxed eight defect structures with PBEsol, and then, with r²SCAN, the best at each charge that the defect held. A relaxation stops, often at its first step in the second functional, once it is predicted to gain under 4 meV more in the first or 8 meV in the second, and that gain is counted. One that runs out of steps may have up to 50 meV left. The size correction (after Kumagai and Oba) uses a static permittivity of 5.8 to 7.5 by axis. Of two sites it is on the one that is lowest at a charge of +2, by 1.41 eV in PBEsol. Its other charges were started only there, and on another site its levels may differ.", "Aligned by the mean electrostatic potential, HSE06's valence-band top lies 0.84 eV below r²SCAN's, and its conduction-band bottom 0.35 eV above r²SCAN's, whose gap is 4.48 eV with the supercell's settings. Unless it is said below, a deep level stays put while those edges move, so its depth changes by that edge's shift.", "The level (+2/0) takes more than one electron at once, but there the charge +1 lies 0.00 eV higher, so near that a negative U isn't shown.", "At a charge of +2, one Ge atom nearby moves 1.1 Å away from the site, and then has 4 O at 1.71 to 1.91 Å. At a charge of 0, its nearest Ge (at first 1.72 Å away) moves about 0.3 Å inwards, and its 3 nearest Li (at first 1.93 Å away) move by 0.1 to 0.4 Å outwards.", "At a charge of +2 the defect can capture an electron from the conduction-band bottom, which frees 3.56 eV. The atoms then move, by 10.8 amu^½ Å in mass-weighted distance, and give 2.70 eV to phonons, so the emission peaks at 0.86 eV. Of that relaxation, 0.28 eV is the correction for the cell's size, mostly for the ions' polarisation beyond it. The motion and its forces are only those within the cell. By the forces that set off that motion, the phonons' mean energy is 18 meV, and so the Huang–Rhys factor is 151. That makes the band 0.52 eV wide at half its height in the cold, and 0.90 eV at 300 K. The two states' parabolas cross 0.07 eV up, which is the classical barrier to capture without light. Any error in HSE06's gap passes into these energies. This capture is at the level (+2/+1), 2.11 eV above the valence-band top and 3.56 eV below the conduction-band bottom. That isn't among the levels above, since the state at a charge of +1 misses being stable by 0.00 eV where it comes nearest. In that state, with one unpaired electron and 63% of the atoms' spin on one Ge and one O, its nearest Ge (at first 1.72 Å away) moves about 0.05 Å inwards, and its 3 nearest Li (at first 1.93 Å away) move by 0.3 to 0.5 Å outwards. Stiff modes rule the phonons' mean energy, so the Huang–Rhys factor is a lower bound. By these energies so much of what the capture frees goes to phonons that it would hardly give light, so its peak and width are only for information. In our tests in GaN, this method's emission peaks were 0.15 to 0.9 eV too low.", "No run was made at a negative charge, since the search stops where PBEsol shows no level of the defect's own for more electrons, so such a state isn't ruled out.", "O₂ is taken as no richer than at 1000 K and 1 bar, and all else is at 0 K. With the Fermi level less than 1.80 eV above the valence-band top its energy is below zero, so it would form until it had pushed the Fermi level back.", "Only the nearest neighbours are listed, so longer bonds may be left out. HSE06 often makes so wide a gap too narrow, by a few tenths of an eV or, in the widest, by over 2 eV, so levels may lie further from one edge or both than is given, and one just inside the true gap may be missed. The edges' error also passes into the formation energies of charged states, and of those with a shallow or localised carrier.", "The remaining notes are on the crystal's structure and ground state.", "The crystal lies 5 meV per atom above another structure of this formula, one built by analogy with a form of Li₂SnO₃, in space group C2/c."]}, "run_times": {"this_property": ["Our DFT code, r²SCAN single point (12 atoms, 96 k-points): 5 s on 4 vCPUs (Intel Xeon 6975P-C).", "Our DFT code, HSE06 single point with band energies (12 atoms, 48 k-points, bands at 3 k-points): 31 s on 16 vCPUs (AMD EPYC).", "Our DFT code, r²SCAN single point with band energies (12 atoms, 162 k-points, bands at 4 k-points): 13 s on 4 vCPUs (AMD EPYC).", "Our DFT code, r²SCAN DFPT Γ-point phonons, permittivity and Born charges with their ground state (12 atoms, 96 k-points, further k-points of its own for the field's response): 35 s on 4 vCPUs (AMD EPYC 9R45).", "pydefect, finite-size charge corrections, 9 runs: 2 to 3 s each on 4 vCPUs (AMD EPYC), summing to 22 s.", "Its runs, timed or not, include those on the perfect crystal, and any on an element, but not those behind its hull of competing phases."]}}